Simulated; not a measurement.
{"formula": "Cu2GaSbS4", "space_group": "Pmn2_1", "property": "Mössbauer parameters", "of": {"nucleus": "121Sb"}, "method": {"name": "r²SCAN", "program": "dft", "known_error": "In our tests its isomer shifts missed 16 measured ones by 0.5 mm/s on average, and its quadrupole couplings missed 83 measured ones of various elements, three of them Sb's, by 10% in the median."}, "notes": ["The parameters are for atoms at rest. Velocities are for the γ ray of 37.13 keV. The coupling is eQVzz, for the ground level's tabulated quadrupole moment Q of −543 mb (Stone, IAEA, INDC(NDS)-0833, 2021).", "The isomer shift is against InSb, from the density at the nucleus by a straight line that is fitted to the measured shifts of 16 sites. In our tests that line put InSb itself at +0.47 mm/s, and not at zero. How well it ranks similar crystals hasn't been tested.", "Spin–orbit coupling is left out, which can move the gradients at and beside Sb. In our tests it moved some heavy elements' by next to nothing, and Bi's in Bi₂Se₃ by over half.", "The remaining notes are on the crystal's structure and ground state.", "r²SCAN puts Cu's and Ag's filled d levels too high, so such a compound's gap is typically 0.6 to 1.1 eV too narrow, and can close."], "values": {"sites": {"Sb": {"isomer_shift_mm_per_s": -8.17, "quadrupole_coupling_mm_per_s": -2.37, "Vzz_1e21_V_per_m2": 5.4, "asymmetry": 0.42, "Vzz_axis": "at 34° to its shortest bond (to S)"}}}, "structure": {"cell": {"a": 7.801, "b": 6.525, "c": 6.525}, "sites": [["Cu", "4b", 0.2479, 0.1736, 0], ["Ga", "2a", 0, 0.3195, 0.4976], ["Sb", "2a", 0, 0.6622, 0.9985], ["S", "2a", 0, 0.2931, 0.8517], ["S", "2a", 0, 0.6584, 0.4285], ["S", "4b", 0.2253, 0.1476, 0.3503]], "relaxed_in": "r²SCAN", "starting_structure": "a calculated one from the Alexandria database"}, "ground_state": {"method": "r²SCAN", "program": "dft", "energy_above_hull_meV_per_atom": 113, "magnetic_order": "none"}, "notes_on_the_results": {"notes": ["By Löwdin's projections, Sb's valence shell holds 1.94 s and 2.30 p electrons, of which the p orbital along the axis of Vzz holds 0.72 electrons, and the two across it 0.79 each on average. These counts move charge from anions to cations, so they compare only between sites with like neighbours, and to about 0.03 electron. In our tests an imbalance of under 0.2 electron followed the gradient poorly. In a few test crystals an s electron was worth about −19 mm/s of shift, and a p electron +1."]}, "run_times": {"this_property": ["r²SCAN single point with electric field gradients (16 atoms, 120 k-points): 48 s on 4 vCPUs (Intel Xeon).", "r²SCAN single point (16 atoms, 120 k-points): 70 s on 4 vCPUs (Intel Xeon).", "Together these used 7.9 vCPU-minutes."]}}